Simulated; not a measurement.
{"formula": "AlPSeS3", "space_group": "P1", "property": "refractive index and optical absorption", "method": {"name": "r²SCAN by independent particles, moved to HSE06's gap, without excitons, local fields, phonons or spin–orbit coupling", "program": "dft", "known_error": "In our tests on 54 crystals with direct gaps over 1.2 eV, it missed the refractive index measured below the gap by 3% on average, while Abbe numbers were about a quarter too high, and absorption near the edge was often only half the measured."}, "notes": ["The onsets share the error of HSE06's gap. In our tests on 150 semiconductors to which it gave 1 to 4 eV, HSE06 missed the measured gap by 0.3 eV on average, and was up to about 1 eV too narrow in ionic ones.", "Coordinates of k are in the reciprocal axes of the conventional cell.", "The remaining notes are on the crystal's structure and ground state.", "The gap in r²SCAN is typically 20 to 30% too narrow, by our tests."], "structure": {"cell": {"a": 5.64, "b": 5.745, "c": 5.917, "alpha": 117.84, "beta": 118.35, "gamma": 89.97}, "sites": [["Al", "1a", 0, 0, 0], ["P", "1a", 0.256, 0.7638, 0.5078], ["Se", "1a", 0.8875, 0.4089, 0.2497], ["S", "1a", 0.1552, 0.0951, 0.7521], ["S", "1a", 0.3489, 0.8582, 0.2584], ["S", "1a", 0.5971, 0.6664, 0.7526]], "relaxed_in": "r²SCAN", "starting_structure": "a calculated one from the Open Quantum Materials Database"}, "values": {"refractive_index_at_long_wavelengths": 2.28, "electronic_permittivity": 5.2, "refractive_index_at_589_nm": 2.38, "refractive_index_at_589_nm_by_polarisation": {"at 25° from c": 2.32, "at 45° from b": 2.39, "at 44° from a": 2.42}, "birefringence_at_long_wavelengths": 0.088, "birefringence_at_589_nm": 0.097, "abbe_number": 18, "onset_of_direct_absorption_at_1_per_μm_eV": 3.66, "onset_above_band_gap_eV": 0.63, "onset_of_direct_absorption_at_10_per_μm_eV": 4.57, "direct_absorption_at_589_nm_per_μm": 0, "efficiency_of_an_ideal_solar_cell_0.5_μm_thick_by_direct_absorption_percent": 0.9}, "ground_state": {"method": "r²SCAN", "program": "dft", "energy_above_hull_meV_per_atom": 20, "magnetic_order": "none"}, "notes_on_the_results": {"notes": ["Every transition is moved up by 0.70 eV, which makes the least direct gap 3.23 eV, as in HSE06. The band gap in HSE06 is 3.03 eV, and without phonons nothing is absorbed between the two.", "The transition across r²SCAN's least direct gap, at the zone-boundary point k = (0, 0, 0.5), is weak: its Kane energy 2|p|²/m is 0.01 eV, as a mean over polarisations. The first transition at that point whose mean Kane energy is 1 eV or more lies 1.39 eV higher.", "Direct absorption that is under 1 per μm, but can still matter in a thick piece, begins at the least direct gap of 3.23 eV.", "Some polarisation reaches 1 per μm at 3.52 eV, and at 3.77 eV all of them do, a spread of 0.25 eV. The first polarisation lies nearly perpendicular to the ab plane and the last at 24° from a, 86° apart.", "Up to 10 eV, the mean ε₂, smoothed by 0.1 eV, has peaks of 9.6 at 5.7 eV, 7.5 at 7.3 eV and 7.1 at 8.5 eV.", "Sunlight (AM1.5G) offers 1.7 mA/cm² above the band gap of 3.03 eV, of which a film 500 nm thick on a mirror, with no reflection at its front, absorbs 0.4 by direct transitions. With only the radiative loss of a perfect absorber with that gap, a film's efficiency would be 0.9%."]}, "run_times": {"this_property": ["HSE06 single point with band energies (6 atoms, 4×4×4 k-mesh, bands at 2 k-points): 12 s on 16 vCPUs (AMD EPYC).", "r²SCAN single point with independent-particle optics (6 atoms, 5×5×5 k-mesh, 48 bands, k·p interpolation between the k-points): 32 s on 4 vCPUs (AMD EPYC).", "r²SCAN single point with independent-particle optics (6 atoms, 5×5×5 k-mesh, 1 k-point for the optics, 13 empty bands): 14 s on 4 vCPUs (AMD EPYC).", "Together these used 6.3 vCPU-minutes."]}}